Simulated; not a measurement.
{"formula": "C2H6N8O3Pb", "space_group": "P2_1/c", "property": "Bader charges", "method": {"name": "r²SCAN+rVV10, with Bader's analysis of the density", "program": "our DFT code", "known_error": "In our tests on over 100 crystals, our DFT code's and VASP's mean charges of an element differed by 0.01 e in the median, and by about 0.3 e at most, in perchlorates, where our DFT code's match a calculation with all the electrons."}, "notes": ["Sites are numbered by element in the order of the structure's list, and are given only where an element's atoms differ by 0.05 e or more.", "A Bader charge is not an oxidation state: in a salt it's usually smaller, and in an alloy it also counts how the atoms share the space.", "Our own script averages the atoms' charges, and gives any maximum of the density on a bond between two like atoms of a non-metal or metalloid to those atoms.", "The values leave out spin–orbit coupling.", "The remaining notes are on the crystal's structure and ground state.", "The gap in r²SCAN+rVV10 is typically 20 to 30% too narrow, by our tests.", "With spin–orbit coupling a gap in r²SCAN+rVV10 is usually too narrow, so it needn't be nearer the real one than the gap without."], "caution": "The crystal's structure or ground state is in some doubt; see the notes after the results.", "values": {"mean_charges_e": {"Pb": 1.49, "C": 1.08, "O": -1.26, "N": -0.45, "H": 0.63}, "charges_of_unlike_sites_e": {"N1": -0.17, "N2": -0.75, "N3": -0.75, "N4": -0.15, "N5": -0.17, "N6": -0.74, "N7": -0.15, "N8": -0.74}, "mean_basin_volumes_Å3": {"Pb": 23.2, "C": 6.5, "O": 18.6, "N": 12.8, "H": 1.9}}, "structure": {"cell": {"a": 6.539, "b": 13.658, "c": 10.235, "beta": 115.26}, "sites": [["Pb", "4e", 0.1385, 0.1987, 0.0707], ["C", "4e", 0.244, 0.06, 0.532], ["C", "4e", 0.2543, 0.062, 0.6753], ["O", "4e", 0.2242, 0.5923, 0.592], ["O", "4e", 0.252, 0.718, 0.9887], ["O", "4e", 0.4232, 0.7051, 0.3012], ["N", "4e", 0.2134, 0.1137, 0.3305], ["N", "4e", 0.2175, 0.1424, 0.4558], ["N", "4e", 0.2223, 0.1454, 0.7322], ["N", "4e", 0.2351, 0.0184, 0.3308], ["N", "4e", 0.2349, 0.1205, 0.8607], ["N", "4e", 0.254, 0.5179, 0.9564], ["N", "4e", 0.2723, 0.0264, 0.8806], ["N", "4e", 0.2863, 0.5129, 0.2655], ["H", "4e", 0.2272, 0.5534, 0.6734], ["H", "4e", 0.2578, 0.5475, 0.5287], ["H", "4e", 0.2579, 0.6454, 0.984], ["H", "4e", 0.3344, 0.736, 0.0902], ["H", "4e", 0.3671, 0.7344, 0.3673], ["H", "4e", 0.3662, 0.6366, 0.2856]], "relaxed_in": "r²SCAN+rVV10", "starting_structure": "a measured one from the Crystallography Open Database"}, "ground_state": {"method": "r²SCAN+rVV10", "program": "our DFT code", "energy_above_hull_meV_per_atom": 206, "magnetic_order": "none"}, "notes_on_the_results": {"notes": ["The remaining notes are on the crystal's structure and ground state.", "Its volume ends 6% smaller than in the measured structure from which it began. The calculation leaves out thermal and zero-point expansion.", "The ground state's band edges weren't searched for again with spin–orbit coupling, so its gap with that may be too wide."]}, "run_times": {"this_property": ["Our DFT code, r²SCAN+rVV10 single point with Bader charges (80 atoms, 48 k-points): 47 s on 16 vCPUs (AMD EPYC)."]}}